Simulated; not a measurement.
{"formula": "CuMn2InSe4", "space_group": "I-42m", "property": "magnetic ground state among collinear orders", "method": {"name": "r²SCAN+rVV10", "program": "dft", "known_error": "On insulators without a U in our tests, it told rightly whether a magnet has a net moment or is an antiferromagnet in 124 of 135, missed measured ordered moments by 0.4 μB on average, and gave an order to 9 of 22 that really have none. Its competing phases and elements may have used one too. Put on one zero, their energies agreed within 0.13 meV per atom in nine of ten, but about one magnetic run in fifty ended in another state."}, "notes": ["The moments are spins alone, and a site's is that within a sphere whose radius is about 0.4 of its atom's shortest bond.", "Without a U, the gap in r²SCAN+rVV10 of a compound with moments on an open d shell can be several times too narrow."], "caution": "Some of these results are doubtful; see the notes after them.", "values": {"magnetic_order": "antiferromagnetic", "kind_of_order_is_decided_in_this_method": true, "net_moment_μB_per_formula_unit": 0.0, "site_moments_μB": {"Mn": [4.2, -4.2]}, "list_of_orders": [{"order": "the ground state's order (spins opposed in all of the Mn–Mn pairs at 4.12 Å, all at 5.81 Å and none at 5.83 Å)", "energy_meV_per_magnetic_atom": -86}, {"order": "spins opposed in all of the Mn–Mn pairs at 4.12 Å, none at 5.81 Å and none at 5.83 Å", "energy_meV_per_magnetic_atom": -81}, {"order": "spins opposed in half of the Mn–Mn pairs at 4.12 Å, none at 5.81 Å and all at 5.83 Å", "energy_meV_per_magnetic_atom": -51}, {"order": "spins opposed in half of the Mn–Mn pairs at 4.12 Å, half at 5.81 Å and half at 5.83 Å", "energy_meV_per_magnetic_atom": -49}, {"order": "parallel spins", "energy_meV_per_magnetic_atom": 0}]}, "structure": {"cell": {"a": 5.783, "c": 11.627}, "sites": [["Cu", "2a", 0, 0, 0], ["Mn", "4d", 0, 0.5, 0.25], ["In", "2b", 0, 0, 0.5], ["Se", "8i", 0.2359, 0.2359, 0.1246]], "relaxed_in": "r²SCAN+rVV10", "starting_structure": "a calculated one from the Alexandria database"}, "ground_state": {"method": "r²SCAN+rVV10", "program": "dft", "energy_above_hull_meV_per_atom": 17}, "notes_on_the_results": {"notes": ["By their coarse meshes of k-points, the list's energies can be several meV off.", "Spins are opposed in all of the Mn–Mn pairs at 4.09 Å and in none at 5.78 Å. The spins form alternating (101) layers, 2.6 Å apart.", "This is the lowest state found from seven collinear starts. The list's distances and energies, per Mn, are from rougher runs with fewer k-points, on the structure relaxed from parallel spins. With the two compared states relaxed and with the full k-points, this state lies 91 meV per Mn below parallel spins. The list leaves out further states, from −42 up."]}}